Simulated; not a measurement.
{"formula": "CrI3", "space_group": "C2/m", "property": "refractive index and optical absorption", "method": {"name": "r²SCAN+U+rVV10 by independent particles, moved to HSE06's gap, without excitons, local fields, phonons or spin–orbit coupling", "program": "dft", "known_error": "We have no test on magnets, and in our tests on 54 other crystals with direct gaps over 1.2 eV, it missed the refractive index measured below the gap by 3% on average."}, "notes": ["In a magnet one shift for all transitions is crude, and those within an ion's own shell, which colour many such crystals, are missing. Local fields would lower the index and the absorption most for light polarised perpendicular to its layers. In our tests on four layered semiconductors, that index less the one within the layers was 0.2 to 0.6 too high, so a large birefringence may be half the real one, and a small one many times too small or of the wrong sign. If p, d or f levels of I form a band edge, spin–orbit coupling mixes them, which can brighten a weak or forbidden transition, though not one that parity forbids, and can shrink the spread between polarisations.", "The onsets share the error of HSE06's gap. In our tests on 44 magnetic insulators of 3d metals, HSE06 missed the measured gap, mostly an edge of absorption, by 0.7 eV on average, and was usually too wide.", "Coordinates of k are in the reciprocal axes of the conventional cell.", "The remaining notes are on the crystal's structure and ground state.", "In our tests on five chlorides and bromides, the gap in r²SCAN with a U was up to 1.5 eV too narrow.", "With spin–orbit coupling a gap in r²SCAN+U+rVV10 is usually too narrow, so it needn't be nearer the real one than the gap without.", "r²SCAN+U+rVV10 can choose the wrong magnetic order, or give one to a crystal that really has none."], "caution": "Some of these results are doubtful; see the notes after them.", "values": {"refractive_index_at_long_wavelengths": 2.52, "electronic_permittivity": 6.34, "refractive_index_at_589_nm": 3.35, "refractive_index_at_589_nm_by_polarisation": {"nearly perpendicular to the ab plane": 3.06, "at 3° from a": 3.44, "along b": 3.54}, "birefringence_at_long_wavelengths": 0.142, "birefringence_at_589_nm": 0.477, "abbe_number": null, "onset_of_direct_absorption_at_1_per_μm_eV": 2.0, "onset_above_band_gap_eV": 0.26, "onset_of_direct_absorption_at_10_per_μm_eV": 2.19, "direct_absorption_at_589_nm_per_μm": 3.2, "efficiency_of_an_ideal_solar_cell_0.5_μm_thick_by_direct_absorption_percent": 19.7}, "structure": {"cell": {"a": 6.915, "b": 11.972, "c": 7.027, "beta": 108.31}, "sites": [["Cr", "4g", 0, 0.1666, 0], ["I", "4i", 0.2229, 0, 0.2378], ["I", "8j", 0.2498, 0.1756, 0.7657]], "relaxed_in": "r²SCAN+U+rVV10 (U = 1 eV on Cr)", "starting_structure": "a calculated one from the Open Quantum Materials Database"}, "ground_state": {"method": "r²SCAN+U+rVV10", "program": "dft", "energy_above_hull_meV_per_atom": 0, "magnetic_order": "ferromagnetic", "kind_of_order_is_decided_in_this_method": false}, "notes_on_the_results": {"notes": ["Every transition is moved up by 0.64 eV, which makes the least direct gap 1.84 eV, as in HSE06. The band gap in HSE06 is 1.74 eV, and without phonons nothing is absorbed between the two.", "The transition across r²SCAN+U+rVV10's least direct gap, at the zone-boundary point k = (0, 1, 0), is weak: its Kane energy 2|p|²/m is 0.01 eV, as a mean over polarisations. The first transition at that point whose mean Kane energy is 1 eV or more lies 0.95 eV higher.", "Some polarisation reaches 1 per μm at 1.97 eV, and at 2.05 eV all of them do, a spread of 0.09 eV. The first polarisation lies at 23° from a and the last at 40° from c, 89° apart.", "Up to 9 eV, the mean ε₂, smoothed, has peaks of 6.8 at 2.4 eV, 5.1 at 3.9 eV and 5.1 at 4.6 eV.", "Light of 589 nm lies above the direct gap, so the index there is the real part of a complex one, which we haven't tested and which can change fast with the wavelength. The mean index doesn't rise from 656 nm to 486, where it is 2.98 and 2.63, so it has no Abbe number.", "Sunlight (AM1.5G) offers 21.4 mA/cm² above the band gap of 1.74 eV, of which a film 500 nm thick on a mirror, with no reflection at its front, absorbs 15.0 by direct transitions. With only the radiative loss of a perfect absorber with that gap, a film's efficiency would be 19.7%.", "Spin–orbit coupling, which is left out, narrows the band gap by an estimated 0.27 eV, and may move the onsets by as much. The absorption at 589 nm could then be much stronger.", "The remaining notes are on the crystal's structure and ground state.", "The magnetic order is undecided, since the lowest states are too close to rank with confidence.", "The gap depends on the order: in r²SCAN+U+rVV10 and on the same k-points, another state, with opposed spins and no net moment, has a gap that is 0.21 eV wider."]}, "run_times": {"this_property": ["HSE06 single point with band energies (8 atoms, 3×3×3 k-mesh, bands at 8 k-points, spin-polarised): 48 s on 16 vCPUs (AMD EPYC).", "r²SCAN+U+rVV10 single point with independent-particle optics, 2 runs (8 atoms, 192 k-points, spin-polarised): 47 s (1 k-point for the optics, 24 empty bands) and 9.9 min (58 empty bands) on 16 vCPUs (AMD EPYC).", "Together these used 3.1 vCPU-hours."]}}